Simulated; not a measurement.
{"material": "amorphous Si₆₉Al₃₁ oxynitride with 46% N", "family": "silicate glasses and oxynitrides", "design": {"base": "Si", "second": "Al", "second_percent": 31, "third": null, "third_percent": 0, "fourth": null, "fourth_percent": 0, "nitrogen": 46}, "nominal_atomic_percent": {"Al": 12.4, "N": 27.6, "O": 32.4, "Si": 27.6}, "method": "One cell of this glass, which learned potentials quenched from the melt and DFT then relaxed. One cell's values scatter about the glass's. Springs kept the hot anions from pairing. So fast a quench leaves more disorder than a real glass has, and the composition may really crystallise or unmix. VASP then calculated the cells in r²SCAN+rVV10 at one k-point, without spin. A cell counts as relaxed if no force is over 0.15 eV/Å. A learned potential proposes how the ions follow a strain or a field, and directions in which it slides are pinned. That can leave one cell's modulus a fifth too high. The moduli are Voigt's averages, an upper bound. Neighbours are counted within 1.32 times the cation's usual distance to its three nearest anions, and their means are over the cations. The mean bond length averages each kind of bond's median. The formation energy is from the elements' crystals and molecules, whose runs had their own cutoff and k-meshes, with no correction. The electrons' responses are plain r²SCAN's. The spectrum is of independent electrons on a finer mesh, with the empty bands raised by HSE06's shift. Tauc's line is fitted where α is 30,000 to 200,000 per cm, and no gap is given where it ends well below the cells' lowest transitions. The index is at 633 nm, from ε∞ in a finite field, with that spectrum's dispersion.", "check_against_measurements": {"summary": "Against measurements on dense films and bulk glasses of oxides and oxynitrides, this method's mean error, and its root-mean-square error in a change, were: density 1% low and 5% (45 cases); Young's modulus 18% low and 21% (29 cases); index 1% high and 3% (34 cases); dielectric constant κ 3% low and 37% (76 cases); Tauc gap 13% low and 23% (31 cases, and 1 with no value). Over amorphous materials of all sorts, they were 1% high and 2% for 50 bond lengths, and 1% high and 13% for 53 coordination numbers. No formation energy or thermal conductivity was compared.", "properties": {"density": {"bar": "met", "least_change_taken_as_resolved": "12%"}, "Young's modulus": {"bar": "missed, with an error in a change of 21% (23% among films), against a bar of 11% and 64% for predicting no change", "least_change_taken_as_resolved": "26%"}, "refractive index": {"bar": "missed, with an error in a change of 4.1% among films, against a bar of 3.5% and 19% for predicting no change", "least_change_taken_as_resolved": "7%"}, "dielectric constant κ": {"bar": "missed, with an error in a change of 37% (45% among films), against a bar of 15% and 90% for predicting no change", "least_change_taken_as_resolved": "45%"}, "Tauc gap": {"bar": "missed, with an error in a change of 23%, against a bar of 9% and 39% for predicting no change", "least_change_taken_as_resolved": "26%"}, "mean bond length": {"bar": "missed, with an error in a change of 2.7% among films, against a bar of 2% and 22% for predicting no change", "least_change_taken_as_resolved": "4%"}, "mean coordination number": {"bar": "missed, with an error in a change of 13% (15% among films), against a bar of 10% and 69% for predicting no change", "least_change_taken_as_resolved": "17%"}}}, "atoms_in_the_cell": {"Al": 13, "N": 27, "O": 33, "Si": 27}, "density_g_per_cm3": 2.902, "youngs_modulus_gpa": 168.769, "mean_coordination": 4.15, "mean_bond_length_angstrom": 1.743, "formation_energy_ev_per_atom": -2.138, "static_dielectric_constant": 7.587, "refractive_index": 1.781, "tauc_gap_ev": 5.661, "bulk_modulus_gpa": 115.136, "shear_modulus_gpa": 67.202, "electronic_dielectric_constant": 3.11, "hse06_gap_between_levels_at_gamma_ev": 5.171, "failures": [], "structure_from_the_learned_potential": {"cubic_cell_side_angstrom": 10.493, "positions_angstrom": {"Al": [[1.832, 3.615, 2.501], [8.589, 2.421, 0.228], [2.499, 6.472, 2.205], [8.673, 8.278, 4.666], [10.437, 4.859, 4.379], [5.025, 4.975, 2.098], [0.946, 2.808, 10.24], [4.466, 9.835, 7.748], [10.052, 6.005, 1.942], [0.79, 10.071, 3.591], [9.43, 3.492, 7.416], [1.146, 7.284, 4.412], [8.519, 1.001, 3.543]], "N": [[3.723, 3.215, 7.823], [7.871, 1.227, 9.49], [2.485, 10.106, 4.376], [6.491, 4.422, 2.991], [1.441, 9.971, 7.07], [7.879, 4.178, 10.418], [8.962, 9.834, 0.765], [5.051, 9.122, 2.94], [1.096, 7.012, 8.395], [0.856, 9.777, 9.456], [7.024, 7.929, 1.44], [3.176, 4.734, 1.932], [7.351, 8.913, 9.296], [8.96, 5.248, 7.945], [2.152, 6.798, 5.905], [7.836, 2.607, 7.079], [1.756, 1.945, 8.652], [0.958, 5.918, 3.147], [5.065, 4.77, 0.267], [10.204, 6.115, 5.747], [10.155, 5.917, 0.07], [8.205, 7.776, 6.53], [1.787, 1.933, 5.96], [7.25, 2.15, 4.335], [10.23, 1.011, 4.129], [7.25, 7.105, 3.956], [3.348, 2.601, 0.134]], "O": [[6.669, 6.454, 9.576], [2.696, 2.093, 2.673], [10.361, 1.412, 0.209], [7.821, 10.318, 7.068], [4.304, 0.561, 9.004], [6.07, 4.327, 8.324], [4.923, 8.474, 0.11], [0.882, 9.947, 1.848], [4.412, 5.88, 6.984], [7.726, 4.911, 5.476], [9.036, 5.06, 3.234], [4.85, 6.61, 2.62], [2.189, 4.86, 9.799], [4.301, 8.131, 5.283], [3.304, 8.357, 7.846], [1.009, 3.5, 4.017], [3.8, 0.193, 1.223], [1.312, 4.424, 7.207], [5.728, 8.758, 7.324], [2.043, 7.098, 0.606], [5.301, 2.264, 2.127], [6.375, 0.003, 0.85], [9.952, 3.36, 5.703], [9.522, 7.62, 2.318], [0.647, 3.619, 1.247], [10.47, 8.646, 4.478], [3.979, 0.353, 6.443], [5.526, 3.657, 5.887], [9.906, 1.285, 7.729], [8.009, 2.042, 1.962], [2.571, 7.864, 3.309], [10.03, 3.463, 9.236], [8.224, 9.639, 3.387]], "Si": [[8.218, 1.185, 7.842], [4.907, 4.323, 7.238], [1.622, 8.679, 8.24], [7.614, 10.281, 10.282], [7.307, 8.829, 7.559], [3.654, 8.928, 3.975], [6.426, 4.846, 9.812], [2.131, 3.004, 7.253], [6.706, 2.747, 2.822], [3.817, 1.755, 1.617], [5.037, 9.662, 1.278], [2.48, 0.317, 5.898], [1.233, 6.269, 9.989], [3.522, 1.951, 9.043], [0.447, 2.266, 4.945], [7.068, 3.143, 5.707], [0.78, 0.537, 8.238], [3.448, 4.343, 0.272], [8.466, 8.723, 1.925], [9.186, 4.928, 9.609], [1.03, 6.064, 6.91], [3.657, 7.243, 6.483], [8.687, 6.158, 6.586], [6.447, 7.856, 10.306], [0.11, 10.272, 0.5], [7.534, 5.44, 3.844], [6.044, 7.678, 2.864]]}}, "structure_relaxed_by_dft": {"cubic_cell_side_angstrom": 10.487, "positions_angstrom": {"Al": [[1.825, 3.616, 2.505], [8.61, 2.43, 0.22], [2.498, 6.471, 2.208], [8.661, 8.281, 4.675], [10.424, 4.852, 4.377], [5.016, 4.98, 2.095], [0.953, 2.821, 10.235], [4.473, 9.828, 7.753], [10.054, 5.992, 1.938], [0.791, 10.057, 3.589], [9.426, 3.47, 7.419], [1.139, 7.268, 4.417], [8.516, 0.999, 3.533]], "N": [[3.722, 3.224, 7.822], [7.872, 1.235, 9.482], [2.486, 10.108, 4.37], [6.481, 4.415, 2.991], [1.447, 9.971, 7.066], [7.873, 4.182, 10.422], [8.956, 9.838, 0.772], [5.047, 9.125, 2.932], [1.1, 7.007, 8.387], [0.854, 9.769, 9.452], [7.016, 7.929, 1.438], [3.172, 4.732, 1.935], [7.357, 8.907, 9.295], [8.964, 5.233, 7.94], [2.162, 6.797, 5.904], [7.819, 2.605, 7.072], [1.756, 1.949, 8.643], [0.962, 5.906, 3.148], [5.057, 4.76, 0.263], [10.204, 6.112, 5.741], [10.148, 5.924, 0.066], [8.204, 7.769, 6.526], [1.796, 1.934, 5.951], [7.241, 2.138, 4.326], [10.227, 1.008, 4.122], [7.246, 7.107, 3.959], [3.332, 2.599, 0.142]], "O": [[6.652, 6.454, 9.566], [2.686, 2.096, 2.681], [10.374, 1.412, 0.206], [7.806, 10.309, 7.06], [4.306, 0.566, 9.005], [6.08, 4.32, 8.32], [4.911, 8.468, 0.099], [0.887, 9.93, 1.849], [4.426, 5.881, 6.979], [7.728, 4.91, 5.474], [9.026, 5.058, 3.231], [4.85, 6.608, 2.627], [2.17, 4.843, 9.795], [4.306, 8.131, 5.271], [3.306, 8.353, 7.839], [1.009, 3.5, 4.019], [3.778, 0.19, 1.221], [1.308, 4.42, 7.203], [5.722, 8.731, 7.332], [2.054, 7.088, 0.603], [5.293, 2.25, 2.126], [6.359, 0.004, 0.839], [9.942, 3.354, 5.702], [9.519, 7.605, 2.296], [0.634, 3.618, 1.255], [10.462, 8.633, 4.471], [3.993, 0.348, 6.44], [5.519, 3.664, 5.872], [9.898, 1.3, 7.718], [8.01, 2.043, 1.954], [2.568, 7.854, 3.315], [10.011, 3.453, 9.247], [8.218, 9.63, 3.389]], "Si": [[8.203, 1.183, 7.832], [4.913, 4.323, 7.236], [1.621, 8.675, 8.231], [7.611, 10.285, 10.276], [7.306, 8.816, 7.558], [3.649, 8.929, 3.967], [6.422, 4.845, 9.811], [2.135, 3.004, 7.241], [6.698, 2.74, 2.816], [3.804, 1.751, 1.622], [5.021, 9.659, 1.269], [2.494, 0.321, 5.892], [1.23, 6.271, 9.98], [3.524, 1.958, 9.04], [0.449, 2.261, 4.94], [7.057, 3.131, 5.698], [0.776, 0.541, 8.235], [3.441, 4.343, 0.274], [8.464, 8.715, 1.922], [9.173, 4.934, 9.605], [1.036, 6.06, 6.902], [3.67, 7.246, 6.478], [8.688, 6.147, 6.586], [6.441, 7.857, 10.299], [0.111, 10.264, 0.502], [7.521, 5.439, 3.84], [6.04, 7.681, 2.867]]}}, "run_times": ["melt and quench on the learned potential PET-MAD-S 1.6 (with VASP's single points, to correct its pressure), 6 runs (95 to 100 atoms): 6,469 to 11,096 s each on 4 vCPUs (AMD EPYC).", "r²SCAN+rVV10 relaxation in VASP, 6 runs (95 to 100 atoms): 175 to 578 s each on 16 vCPUs (AMD EPYC, Intel Xeon).", "r²SCAN response to a field in VASP, 4 runs (95 to 100 atoms): 442 to 1,307 s each on 16 vCPUs (AMD EPYC, Intel Xeon).", "r²SCAN+rVV10 force constants in VASP, 4 runs (95 to 100 atoms): 322 to 520 s each on 16 vCPUs (AMD EPYC, Intel Xeon).", "r²SCAN+rVV10 elastic constants in VASP, 6 runs (95 to 100 atoms): 494 to 1,291 s each on 16 vCPUs (AMD EPYC, Intel Xeon).", "HSE06 levels in VASP, 4 runs (95 to 100 atoms): 109 to 164 s each on 16 vCPUs (AMD EPYC).", "r²SCAN optical spectrum in VASP, 4 runs (95 to 100 atoms): 273 to 603 s each on 16 vCPUs (AMD EPYC, Intel Xeon)."]}